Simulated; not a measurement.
{"formula": "Li2CdSiS4", "space_group": "Pmn2_1", "property": "lattice thermal conductivity", "of": {"temperature_K": 600}, "method": {"name": "the phonons' Boltzmann equation with three-phonon, four-phonon and isotope scattering, and wave-like tunnelling between branches, on forces from r²SCAN", "program": "The DFT code, phono3py 4.13 and FourPhonon 1.3, with our own scripts for the force constants", "known_error": "In our test of r²SCAN near 300 K on 44 crystals that are bonded in three dimensions, it lay typically 13% above single crystals' measured values and 50% above polycrystals', and one in ten was off by a factor of 2."}, "notes": ["The crystal is taken as perfectly ordered, and any mixing of its elements on one kind of site, as in a solid solution, would usually lower the conductivity, and greatly if their masses differ widely.", "The conductivity is a mean over directions, for the perfect lattice as it is at 0 K, whether or not that survives to this temperature.", "The force constants were fitted to the forces in 86 randomly displaced supercells, with Born charges found by perturbation theory with r²SCAN.", "The strongest bonds set the cubic forces' share, which says little of a loosely held atom.", "The carriers' medians are weighted by the heat that each mode carries, and that of the free path needn't be the product of the other two. These medians follow whichever modes still carry the heat, so more scattering can raise them.", "Branches are counted from the lowest at each wavevector.", "The phonons' mesh has 441 wavevectors, and a listed mode's share of the heat is that of all its equivalent wavevectors together. The modes nearest Γ also stand for the longer waves that the mesh misses, so their shares, and those of the lowest frequencies, depend on the mesh. The four-phonon rates are sampled at random, so the lifetime and share of a mode that is scattered mostly that way can be far off.", "Tunnelling between branches is in the conductivity, and is left out of the shares of the heat and of the medians.", "An element's sites are numbered in the order in which the structure lists them.", "Wavevectors q are in the reciprocal axes of the conventional cell.", "The remaining notes are on the crystal's structure and ground state.", "The gap in r²SCAN is typically 20 to 30% too narrow, by our tests."], "values": {"conductivity_W_per_m_K": 2.3, "conductivity_by_axis_W_per_m_K": {"a": 2.7, "b": 1.7, "c": 2.4}, "isotopically_pure_conductivity_W_per_m_K": 2.3, "conductivity_in_100_nm_grains_W_per_m_K": 1.4, "conductivity_by_axis_within_one_100_nm_grain_W_per_m_K": {"a": 1.8, "b": 1.0, "c": 1.5}, "frequency_below_which_heat_is_carried_in_100_nm_grains_cm-1": {"50%": 42, "90%": 143}, "percent_of_heat_by_the_lowest_three_branches_in_100_nm_grains": 71, "lattice_thermal_diffusivity_mm2_per_s": 1.2, "isochoric_heat_capacity_MJ_per_m3_K": 1.92, "heat_carriers": {"median_free_path_nm": 67, "median_speed_km_per_s": 2.2, "median_lifetime_ps": 20, "percent_of_heat_capacity_that_carries_half_the_heat": 0.36}, "frequency_below_which_heat_is_carried_cm-1": {"50%": 33, "90%": 111}, "percent_of_heat_by_frequency_cm-1": {"0 to 20": 18, "20 to 40": 41, "40 to 60": 24, "60 to 80": 3, "80 to 100": 2, "100 to 120": 3, "120 to 140": 2, "140 to 160": 2, "over 160": 4}, "percent_of_heat_by_branch": {"1": 34, "2": 30, "3": 17, "4": 3, "5": 2, "6": 1, "7 to 48": 13}, "modes_that_carry_the_most_heat": [{"branch": 1, "at": "q = (0, 1/7, 0)", "equivalent_wavevectors": 2, "frequency_cm-1": 17, "speed_km_per_s": 2.3, "lifetime_ps": 130, "percent_of_heat": 3.9}, {"branch": 2, "at": "q = (1/7, 0, 0)", "equivalent_wavevectors": 2, "frequency_cm-1": 16, "speed_km_per_s": 2.5, "lifetime_ps": 99, "percent_of_heat": 3.1}, {"branch": 2, "at": "q = (1/7, 0, 1/9)", "equivalent_wavevectors": 4, "frequency_cm-1": 25, "speed_km_per_s": 3.1, "lifetime_ps": 39, "percent_of_heat": 3.1}, {"branch": 2, "at": "q = (0, 1/7, 1/9)", "equivalent_wavevectors": 4, "frequency_cm-1": 24, "speed_km_per_s": 2.8, "lifetime_ps": 43, "percent_of_heat": 3.0}, {"branch": 1, "at": "q = (1/7, 1/7, 1/9)", "equivalent_wavevectors": 8, "frequency_cm-1": 26, "speed_km_per_s": 2.3, "lifetime_ps": 36, "percent_of_heat": 2.9}, {"branch": 2, "at": "q = (1/7, 1/7, 1/9)", "equivalent_wavevectors": 8, "frequency_cm-1": 29, "speed_km_per_s": 2.5, "lifetime_ps": 30, "percent_of_heat": 2.9}, {"branch": 3, "at": "q = (1/7, 0, 1/9)", "equivalent_wavevectors": 4, "frequency_cm-1": 42, "speed_km_per_s": 4.4, "lifetime_ps": 18, "percent_of_heat": 2.8}, {"branch": 1, "at": "q = (1/7, 1/7, 0)", "equivalent_wavevectors": 4, "frequency_cm-1": 22, "speed_km_per_s": 2.3, "lifetime_ps": 56, "percent_of_heat": 2.8}], "heat_capacity_weighted_anharmonic_linewidth_percent_of_frequency": 4.0, "that_linewidth_without_four_phonon_scattering_percent": 2.2, "cubic_forces_at_classical_thermal_displacements_percent_of_harmonic": 29, "four_phonon_percent_of_heat_carrying_phonons_scattering": 20, "tunnelling_percent_of_conductivity": 9}, "structure": {"cell": {"a": 7.662, "b": 6.801, "c": 6.342}, "sites": [["Li", "4b", 0.2457, 0.1702, 0], ["Cd", "2a", 0, 0.3554, 0.4998], ["Si", "2a", 0, 0.6756, 1.0006], ["S", "2a", 0, 0.3761, 0.903], ["S", "2a", 0, 0.6947, 0.3361], ["S", "4b", 0.223, 0.8282, 0.8825]], "relaxed_in": "r²SCAN", "starting_structure": "a calculated one from the Open Quantum Materials Database"}, "ground_state": {"method": "r²SCAN", "program": "dft", "energy_above_hull_meV_per_atom": 0, "magnetic_order": "none"}, "notes_on_the_results": {"notes": ["The conductivity would be 25% higher without four-phonon scattering, and unchanged in the relaxation-time approximation.", "Our own correction for the longest sound waves, which phono3py's mesh samples poorly, gives 18% of the conductivity.", "The grains' walls are taken to scatter every phonon. The conductivity in grains includes 0.19 W/(m K) of tunnelling, which was calculated again with the walls' scattering added to the modes' widths. The values by axis within one grain include tunnelling.", "Tunnelling isn't calculated again for the mean values without four-phonon scattering and with one isotope of each element, but is held at 0.19 W/(m K).", "By the fitted force constants, the lowest optical mode at Γ is 52 cm⁻¹, moving the atoms mostly along a, with 76% of its kinetic energy on Cd and 20% on S (20% on S3); and the lowest mode of the waves that double the cell, at q = (0, 1/2, 0), is 36 cm⁻¹, moving the atoms mostly along a, with 62% of its kinetic energy on Cd and 29% on S (22% on S3). Under 40 cm⁻¹ the fit can be off by tens of cm⁻¹, and can hide a weak instability. A mode can be low because its atoms are heavy, so these shares needn't show which atom is held most loosely.", "A separate calculation of its harmonic spectrum, by frozen waves, found no imaginary mode at its own wavevectors."]}, "run_times": {"this_property": ["Drawing of randomly displaced supercells: 2 s on 4 vCPUs (AMD EPYC).", "r²SCAN single point, 90 runs: from 7 s (64 atoms, 4 k-points) to 33 s (80 atoms, 2×2×2 k-mesh) on 16 vCPUs, summing to 21 min.", "r²SCAN DFPT permittivity and Born charges with their ground state (16 atoms, 36 k-points, further k-points of its own for the field's response): 35 s on 16 vCPUs (AMD EPYC).", "phono3py and FourPhonon, phonon Boltzmann transport with three-phonon scattering and randomly sampled four-phonon processes, after a fit of force constants to given forces (16 atoms, 441 three-phonon q-points): 3.9 min on 16 vCPUs (AMD EPYC).", "Together these used 6.9 vCPU-hours."]}}